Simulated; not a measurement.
{"material": "amorphous Si₈₁Al₁₂B₇ oxide", "family": "silicate glasses and oxynitrides", "design": {"base": "Si", "second": "Al", "second_percent": 12, "third": "B", "third_percent": 7, "fourth": null, "fourth_percent": 0, "nitrogen": 0}, "nominal_atomic_percent": {"Al": 4.13, "B": 2.41, "O": 65.58, "Si": 27.88}, "method": "One cell of this glass, which learned potentials quenched from the melt and DFT then relaxed. One cell's values scatter about the glass's. Springs kept the hot anions from pairing. So fast a quench leaves more disorder than a real glass has, and the composition may really crystallise or unmix. VASP then calculated the cells in r²SCAN+rVV10 at one k-point, without spin. A cell counts as relaxed if no force is over 0.15 eV/Å. A learned potential proposes how the ions follow a strain or a field, and directions in which it slides are pinned. That can leave one cell's modulus a fifth too high. The moduli are Voigt's averages, an upper bound. Neighbours are counted within 1.32 times the cation's usual distance to its three nearest anions, and their means are over the cations. The mean bond length averages each kind of bond's median. The formation energy is from the elements' crystals and molecules, whose runs had their own cutoff and k-meshes, with no correction. The electrons' responses are plain r²SCAN's. The spectrum is of independent electrons on a finer mesh, with the empty bands raised by HSE06's shift. Tauc's line is fitted where α is 30,000 to 200,000 per cm, and no gap is given where it ends well below the cells' lowest transitions. The index is at 633 nm, from ε∞ in a finite field, with that spectrum's dispersion.", "check_against_measurements": {"summary": "Against measurements on dense films and bulk glasses of oxides and oxynitrides, this method's mean error, and its root-mean-square error in a change, were: density 1% low and 5% (45 cases); Young's modulus 18% low and 21% (29 cases); index 1% high and 3% (34 cases); dielectric constant κ 3% low and 37% (76 cases); Tauc gap 13% low and 23% (31 cases, and 1 with no value). Over amorphous materials of all sorts, they were 1% high and 2% for 50 bond lengths, and 1% high and 13% for 53 coordination numbers. No formation energy or thermal conductivity was compared.", "properties": {"density": {"bar": "met", "least_change_taken_as_resolved": "12%"}, "Young's modulus": {"bar": "missed, with an error in a change of 21% (23% among films), against a bar of 11% and 64% for predicting no change", "least_change_taken_as_resolved": "26%"}, "refractive index": {"bar": "missed, with an error in a change of 4.1% among films, against a bar of 3.5% and 19% for predicting no change", "least_change_taken_as_resolved": "7%"}, "dielectric constant κ": {"bar": "missed, with an error in a change of 37% (45% among films), against a bar of 15% and 90% for predicting no change", "least_change_taken_as_resolved": "57%"}, "Tauc gap": {"bar": "missed, with an error in a change of 23%, against a bar of 9% and 39% for predicting no change", "least_change_taken_as_resolved": "26%"}, "mean bond length": {"bar": "missed, with an error in a change of 2.7% among films, against a bar of 2% and 22% for predicting no change", "least_change_taken_as_resolved": "4%"}, "mean coordination number": {"bar": "missed, with an error in a change of 13% (15% among films), against a bar of 10% and 69% for predicting no change", "least_change_taken_as_resolved": "17%"}}}, "atoms_in_the_cell": {"Al": 4, "B": 2, "O": 65, "Si": 28}, "density_g_per_cm3": 2.201, "youngs_modulus_gpa": 71.263, "mean_coordination": 3.941, "mean_bond_length_angstrom": 1.618, "formation_energy_ev_per_atom": -2.971, "bulk_modulus_gpa": 48.14, "shear_modulus_gpa": 28.431, "failures": [], "structure_from_the_learned_potential": {"cubic_cell_side_angstrom": 11.379, "positions_angstrom": {"Al": [[2.115, 8.757, 0.452], [5.1, 0.597, 5.933], [0.159, 11.353, 8.429], [3.216, 3.015, 5.032]], "B": [[10.333, 0.439, 5.923], [4.118, 2.425, 7.743]], "O": [[10.573, 3.524, 0.353], [0.303, 3.3, 6.997], [9.803, 6.954, 3.356], [8.814, 1.21, 10.741], [10.654, 8.404, 6.37], [3.169, 2.365, 8.693], [0.127, 4.596, 9.433], [3.836, 9.059, 0.603], [4.23, 3.19, 3.678], [9.841, 2.725, 8.804], [5.854, 8.396, 7.913], [2.726, 7.039, 1.187], [5.883, 9.865, 2.601], [0.523, 0.208, 3.159], [3.463, 9.284, 3.502], [3.021, 0.962, 11.025], [4.631, 2.331, 1.219], [7.586, 1.579, 8.456], [8.545, 8.712, 4.85], [0.233, 0.569, 6.63], [1.463, 5.458, 3.083], [0.988, 5.353, 0.498], [3.807, 11.293, 1.91], [8.975, 2.013, 1.8], [7.578, 6.456, 7.06], [9.333, 4.505, 2.563], [4.913, 10.843, 7.217], [0.887, 9.856, 8.365], [10.255, 11.174, 1.144], [2.49, 4.5, 5.419], [7.505, 7.317, 9.548], [11.266, 2.815, 2.8], [9.524, 10.788, 5.94], [3.13, 6.862, 4.453], [9.788, 5.075, 7.554], [3.387, 4.589, 1.543], [8.36, 8.917, 7.5], [1.478, 2.131, 4.731], [4.311, 8.669, 5.914], [3.394, 9.016, 8.417], [5.217, 7.026, 2.074], [7.307, 6.324, 0.635], [2.212, 1.923, 2.08], [6.537, 1.539, 6.038], [6.754, 8.911, 0.174], [7.628, 11.184, 1.223], [5.097, 7.018, 10.876], [1.744, 3.148, 10.814], [5.366, 2.847, 8.015], [8.225, 8.787, 2.235], [9.834, 0.107, 8.617], [7.57, 3.812, 6.966], [1.705, 8.814, 5.456], [1.383, 7.437, 7.726], [3.829, 2.014, 6.387], [4.645, 0.088, 4.372], [8.919, 5.143, 5.131], [10.227, 1.663, 5.275], [1.666, 8.239, 10.275], [7.363, 6.105, 3.3], [5.93, 4.44, 1.978], [0.691, 6.397, 5.421], [0.999, 9.641, 1.373], [0.976, 1.154, 9.33], [10.512, 9.476, 3.235]], "Si": [[0.295, 2.119, 5.939], [6.703, 7.399, 10.938], [3.163, 8.434, 4.831], [0.744, 7.775, 6.281], [7.087, 9.703, 1.553], [4.313, 7.561, 0.831], [8.921, 0.686, 0.865], [4.549, 3.638, 2.169], [9.016, 1.365, 9.157], [1.948, 5.768, 4.617], [2.238, 1.882, 9.932], [7.315, 7.766, 7.99], [2.122, 5.557, 1.615], [3.431, 1.257, 1.179], [1.003, 1.723, 3.092], [11.271, 10.429, 2.175], [8.426, 5.136, 6.672], [4.604, 9.279, 7.39], [0.483, 4.14, 10.946], [1.847, 8.641, 8.747], [9.272, 9.189, 6.211], [8.883, 5.645, 3.607], [9.262, 8.478, 3.41], [10.014, 3.242, 1.854], [10.698, 3.93, 8.211], [6.458, 5.963, 1.986], [4.485, 10.488, 3.12], [6.81, 2.435, 7.327]]}}, "structure_relaxed_by_dft": {"cubic_cell_side_angstrom": 11.385, "positions_angstrom": {"Al": [[2.12, 8.759, 0.46], [5.075, 0.611, 5.931], [0.164, 11.354, 8.427], [3.22, 3.015, 5.028]], "B": [[10.367, 0.434, 5.93], [4.102, 2.414, 7.755]], "O": [[10.585, 3.525, 0.36], [0.308, 3.319, 6.993], [9.811, 6.957, 3.359], [8.847, 1.192, 10.733], [10.652, 8.365, 6.389], [3.133, 2.351, 8.681], [0.119, 4.6, 9.44], [3.84, 9.065, 0.601], [4.23, 3.187, 3.672], [9.861, 2.711, 8.787], [5.862, 8.418, 7.902], [2.724, 7.049, 1.191], [5.885, 9.878, 2.604], [0.539, 0.204, 3.178], [3.461, 9.29, 3.498], [3.019, 0.954, 11.022], [4.628, 2.337, 1.206], [7.598, 1.583, 8.45], [8.556, 8.713, 4.859], [0.268, 0.589, 6.646], [1.466, 5.458, 3.085], [0.994, 5.355, 0.5], [3.807, 11.3, 1.905], [8.972, 2.016, 1.794], [7.582, 6.472, 7.065], [9.339, 4.508, 2.57], [4.897, 10.867, 7.221], [0.893, 9.857, 8.345], [10.277, 11.194, 1.16], [2.499, 4.498, 5.419], [7.503, 7.335, 9.552], [11.266, 2.808, 2.807], [9.596, 10.766, 5.944], [3.133, 6.867, 4.456], [9.778, 5.072, 7.562], [3.395, 4.6, 1.54], [8.372, 8.931, 7.513], [1.487, 2.137, 4.724], [4.296, 8.69, 5.92], [3.399, 9.027, 8.427], [5.219, 7.031, 2.078], [7.312, 6.328, 0.638], [2.207, 1.923, 2.064], [6.515, 1.552, 6.041], [6.748, 8.91, 0.186], [7.644, 11.181, 1.214], [5.098, 7.015, 10.886], [1.739, 3.146, 10.816], [5.354, 2.817, 8.041], [8.225, 8.79, 2.245], [9.843, 0.101, 8.587], [7.542, 3.827, 6.978], [1.692, 8.815, 5.448], [1.4, 7.439, 7.727], [3.818, 2.018, 6.386], [4.631, 0.094, 4.372], [8.914, 5.143, 5.139], [10.245, 1.664, 5.285], [1.669, 8.258, 10.283], [7.369, 6.119, 3.307], [5.936, 4.445, 1.985], [0.694, 6.389, 5.425], [1.011, 9.648, 1.383], [0.951, 1.139, 9.366], [10.521, 9.479, 3.24]], "Si": [[0.31, 2.131, 5.941], [6.705, 7.401, 10.945], [3.157, 8.442, 4.829], [0.747, 7.767, 6.284], [7.092, 9.708, 1.559], [4.315, 7.566, 0.835], [8.935, 0.686, 0.862], [4.555, 3.64, 2.164], [9.029, 1.357, 9.147], [1.955, 5.767, 4.62], [2.224, 1.874, 9.94], [7.32, 7.783, 7.994], [2.126, 5.563, 1.617], [3.432, 1.257, 1.169], [1.009, 1.723, 3.09], [11.285, 10.437, 2.189], [8.416, 5.141, 6.678], [4.603, 9.298, 7.394], [0.482, 4.144, 10.953], [1.852, 8.647, 8.749], [9.291, 9.179, 6.222], [8.887, 5.649, 3.614], [9.268, 8.482, 3.416], [10.013, 3.243, 1.859], [10.703, 3.935, 8.211], [6.464, 5.967, 1.992], [4.482, 10.497, 3.118], [6.801, 2.438, 7.336]]}}, "run_times": ["melt and quench on the learned potential PET-MAD-S 1.6 (with VASP's single points, to correct its pressure), 6 runs (99 to 101 atoms): 3,811 to 6,598 s each on 4 vCPUs (AMD EPYC, Intel Xeon).", "r²SCAN+rVV10 relaxation in VASP, 6 runs (99 to 101 atoms): 243 to 999 s each on 16 vCPUs (AMD EPYC, Intel Xeon).", "r²SCAN response to a field in VASP, 4 runs (99 to 101 atoms): 670 to 1,862 s each on 16 vCPUs (AMD EPYC, Intel Xeon).", "r²SCAN response to a field in VASP (again, by damped steps, as the Born charges had missed their sum rule), 4 runs (99 to 101 atoms): 1,268 to 2,323 s each on 16 vCPUs (AMD EPYC, Intel Xeon).", "r²SCAN+rVV10 force constants in VASP, 4 runs (99 to 101 atoms): 435 to 704 s each on 16 vCPUs (AMD EPYC, Intel Xeon).", "r²SCAN+rVV10 elastic constants in VASP, 6 runs (99 to 101 atoms): 517 to 1,344 s each on 16 vCPUs (AMD EPYC, Intel Xeon).", "HSE06 levels in VASP, 4 runs (99 to 101 atoms): 112 to 193 s each on 16 vCPUs (AMD EPYC, Intel Xeon).", "r²SCAN optical spectrum in VASP, 4 runs (99 to 101 atoms): 332 to 745 s each on 16 vCPUs (AMD EPYC, Intel Xeon)."]}